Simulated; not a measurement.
{"formula": "Au5Sn7", "space_group": "C2/m", "property": "optical response and colour of a metal", "method": {"name": "r²SCAN", "program": "dft", "known_error": "In our tests on 21 metals, its reflectance near 633 nm missed the measured one by 4 percentage points in the median, but by 19 to 28 in copper, TiN and AuAl₂, and in an earlier test by 38 in VN."}, "notes": ["The spectrum is that of independent particles, without local fields or spin–orbit coupling. The free electrons' damping isn't calculated, but taken as 0.1 eV. The transitions between bands are smeared by 0.1 eV, and their lifetimes, which would smooth peaks and dips, are left out.", "A reflectance is a flat surface's at normal incidence, and the colour is that of its mirror reflection in daylight. They and ε are means over polarisations. The film is free-standing and has that mean ε, and the sunlight is AM1.5G. The sphere is far smaller than the wavelength, and a value for a range is a mean over photon energy.", "r²SCAN puts the filled d bands of Au too high, so any transitions from them begin too low, in a true metal by some tenths of an eV.", "The lowest plasmon is taken as the first energy at which ε₁ rises through zero with an ε₂ under 2, or under 5 if that zero is sharp. The strongest peak of energy loss can lie far higher. Over 8 eV ε₁ often grazes zero, so the plasmon can be many eV wide, and another zero could have counted. Its energy hasn't been tested against measurement."], "structure": {"cell": {"a": 13.917, "b": 3.812, "c": 11.34, "beta": 104.47}, "sites": [["Au", "2a", 0, 0, 0], ["Au", "4i", 0.1164, 0, 0.4141], ["Au", "4i", 0.3047, 0, 0.1934], ["Sn", "2d", 0, 0.5, 0.5], ["Sn", "4i", 0.0457, 0, 0.7797], ["Sn", "4i", 0.2494, 0, 0.641], ["Sn", "4i", 0.3399, 0, 0.9517]], "relaxed_in": "r²SCAN", "starting_structure": "a calculated one from the Alexandria database"}, "values": {"unscreened_plasma_energy_of_free_electrons_eV": 5.43, "least_unscreened_plasma_energy_over_polarisations_eV": 4.45, "polarisation_of_plasmon_and_onset": "in the direction in which the crystal conducts best", "lowest_plasmon_eV": 11.16, "interband_onset_eV": null, "reflectance_percent": {"450 nm": 79, "550 nm": 79, "633 nm": 80, "650 nm": 81}, "permittivity_at_633_nm": {"ε1": -29, "ε2": 24}, "interband_ε2": {"0.5 eV": 145, "0.75 eV": 114, "1 eV": 87, "1.25 eV": 61, "1.5 eV": 43, "2 eV": 22, "3 eV": 8.3, "5 eV": 3.1}, "plasmonic_quality_−ε1/ε2_at_633_nm": 1.2, "colour_CIELAB": {"L*": 91, "a*": 0, "b*": 1, "C*": 1}, "sunlight_absorbed_by_an_opaque_piece_percent": 19, "daylight_through_a_10_nm_film_percent": 16, "width_of_hyperbolic_range_eV": 0.0, "absorption_of_a_small_sphere_in_water_um2_per_um3": {"400 to 700 nm": 8.2, "700 to 1350 nm": 1.8}, "mean_interband_ε2_from_800_to_2500_nm": 87}, "ground_state": {"method": "r²SCAN", "program": "dft", "energy_above_hull_meV_per_atom": 66, "magnetic_order": "none"}, "notes_on_the_results": {"notes": ["The free electrons' plasma energy is 5.43 eV (6.5 along b, 5.2 at 25° from a and 4.5 at 39° from c). The plasmon is given for light polarised in the direction in which the crystal conducts best. With the transitions between bands, the lowest plasmon lies at 11.16 eV, where that polarisation's ε₁ rises through zero and ε₂, with the free electrons' part, is 1.1.", "For light polarised in the direction in which the crystal conducts best, the ε₂ of the transitions between bands is already over 1 at 0.3 eV, the lowest energy that is looked at, so no onset is given. A clear window, in which it stays under 1 just above the plasmon, is looked for only where the plasmon lies under 5 eV.", "At 633 nm, depending on the polarisation, the reflectance runs from 78 to 82%, a contrast of 4 points.", "The absorption of a small sphere of it in water has no strong, clear peak between 0.5 and 5 eV, but rises to 170 μm² per μm³ by 5 eV. The sphere's plasmon needs ε₁ near −3.5 and a small ε₂."]}, "run_times": {"this_property": ["r²SCAN single point with independent-particle optics (12 atoms, 225 k-points, 180 bands, k·p interpolation between the k-points): 53 s on 16 vCPUs (AMD EPYC)."]}}